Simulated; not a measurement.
{"formula": "Y5In2Te2", "space_group": "Cmce", "property": "plasma frequency and Fermi velocity", "method": {"name": "r²SCAN+rVV10", "program": "The DFT code and BoltzTraP2 26.3.1", "known_error": "In our tests on 28 metals, its plasma frequencies missed the measured ones by 13% in the median and were mostly too high, most of all in the magnets Fe and FeSn, at 1.7 and 2.6 times the measured."}, "notes": ["BoltzTraP2 interpolated the bands from 1304 irreducible k-points. The sums over the Fermi surface are at 300 K, without spin–orbit coupling. The plasma frequency is Drude's, unscreened. All electrons are taken to have one mean free path λ, which isn't calculated. Correlations that make electrons heavier are left out.", "These are the figures of the magnetic order that is given, and can change much with that order.", "The remaining notes are on the crystal's structure and ground state.", "r²SCAN+rVV10 can give a metal moments that are too large, or that the real one lacks, and can choose the wrong order."], "structure": {"cell": {"a": 15.413, "b": 8.122, "c": 8.115}, "sites": [["Y", "4a", 0, 0, 0], ["Y", "16g", 0.1346, 0.1686, 0.3318], ["In", "8f", 0, 0.1286, 0.6277], ["Te", "8d", 0.2037, 0, 0]], "relaxed_in": "r²SCAN+rVV10", "starting_structure": "a calculated one from the Alexandria database"}, "values": {"plasma_frequency_eV": 1.46, "rms_fermi_velocity_1e5_m_per_s": 2.4, "resistivity_times_mean_free_path_1e-16_ohm_m2": 59.8, "lowest_plasma_frequency_eV": 1.32, "highest_plasma_frequency_eV": 1.52, "resistivity_times_mean_free_path_along_best_axis_1e-16_ohm_m2": 52.1, "resistivity_times_mean_free_path_along_worst_axis_1e-16_ohm_m2": 73.2, "spin_polarisation_of_current_percent": 99}, "ground_state": {"method": "r²SCAN+rVV10", "program": "dft", "energy_above_hull_meV_per_atom": 0, "magnetic_order": "ferromagnetic"}, "notes_on_the_results": {"notes": ["The plasma frequency is 1.52 eV along b, 1.52 along c and 1.32 along a, with a root mean square of 1.46.", "The resistivity times λ is 52.1 × 10⁻¹⁶ Ω m² along b, 57.8 along c and 73.2 along a, with a harmonic mean of 59.8.", "The mean plasma frequency is 1.45 eV for the majority spin and 0.12 eV for the minority spin, which add in squares. In these sums the two spins have 0.39 and 0.01 states per eV and atom, with root-mean-square velocities of 2.41 and 1.61 × 10⁵ m/s. With one relaxation time, the current's spin polarisation is 99%, in favour of the majority spin."]}, "run_times": {"this_property": ["r²SCAN+rVV10 single point with band energies, 10 runs (18 atoms, 200 k-points, spin-polarised): from 59 s (bands at 36 k-points) to 3.2 min (bands at 652 k-points) on 16 vCPUs (AMD EPYC), summing to 22 min.", "BoltzTraP2, band interpolation and Boltzmann transport, 5 runs (18 atoms, 16 bands): from 3 s (36 irreducible k-points) to 11 s (1,304 irreducible k-points) on 4 vCPUs (Intel Xeon), summing to 25 s.", "Together these used 6.0 vCPU-hours."]}}